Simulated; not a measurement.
{"formula": "NpSi2", "space_group": "I4_1/amd", "property": "magnetic ground state among collinear orders", "method": {"name": "r²SCAN", "program": "dft", "known_error": "On compounds of Ce, Yb and the actinides in our tests, it told rightly whether a magnet has a net moment or is an antiferromagnet in 29 of 41, and gave moments to 30 of 43 that have no magnetic order."}, "notes": ["The moments are spins alone, and a site's is that within a sphere whose radius is about 0.4 of its atom's shortest bond.", "The values with spin–orbit coupling rest on a further run, with no atom moved and the spins started along c. All the others leave it out.", "A partly filled 5f shell has several states in r²SCAN, and a calculation can end in one that is up to 0.1 eV per atom above the lowest, with another gap and another ranking of the magnetic orders. In our tests, r²SCAN's volumes for metals with moments on uranium, plutonium or americium ran from 6% too small to 15% too large.", "The moments on neptunium are the spins alone, without the orbital moment, which opposes the spin and is usually as large or larger. The real moments on neptunium, and their order, may be quite different, and in many such metals they vanish.", "The fillings of the 5f orbitals in these states weren't compared, so some of the difference between them may not be a coupling of the spins.", "DFT can miss strong correlation in the 5f bands of neptunium, so the real states at the Fermi level may be quite different.", "r²SCAN can give a metal moments that are too large, or that the real one lacks, and can choose the wrong order."], "caution": "Some of these results are doubtful; see the notes after them.", "structure": {"origin_choice": 2, "cell": {"a": 4.01, "c": 14.166}, "sites": [["Np", "4a", 0, 0.75, 0.125], ["Si", "8e", 0, 0.25, 0.2919]], "relaxed_in": "r²SCAN", "starting_structure": "a calculated one from the Materials Project"}, "values": {"magnetic_order": "antiferromagnetic", "kind_of_order_is_decided_in_this_method": true, "net_moment_μB_per_formula_unit": 0.0, "site_moments_μB": {"Np": [3.6, -3.6]}, "with_spin_orbit": {"sizes_of_spin_moments_μB": {"Np": 3.37}}, "without_it_on_the_same_k_points": {"sizes_of_spin_moments_μB": {"Np": 3.6}}, "list_of_orders_from_another_structure_or_filling": [{"order": "the ground state's order (spins opposed in all of the Np–Np pairs at 3.97 Å and half at 4.08 Å)", "energy_meV_per_magnetic_atom": -198}, {"order": "spins opposed in half of the Np–Np pairs at 3.97 Å and 1/4 at 4.08 Å", "energy_meV_per_magnetic_atom": -134}, {"order": "spins opposed in none of the Np–Np pairs at 3.97 Å and half at 4.08 Å", "energy_meV_per_magnetic_atom": -124}, {"order": "spins opposed in half of the Np–Np pairs at 3.97 Å and 3/4 at 4.08 Å", "energy_meV_per_magnetic_atom": -118}, {"order": "parallel spins", "energy_meV_per_magnetic_atom": 0}]}, "ground_state": {"method": "r²SCAN", "program": "dft", "energy_above_hull_meV_per_atom": 0}, "notes_on_the_results": {"notes": ["By their coarse meshes of k-points, the list's energies can be several meV off.", "The runs in the list of orders had another structure, spin state or filling of the orbitals than the ground state, so their energies don't measure the coupling of its spins.", "Spins are opposed in all of the Np–Np pairs at 4.01 Å and in half at 4.07 Å. The spins form (110) layers 1.4 Å apart, two up and two down.", "This is the lowest state found from six collinear starts. The list's distances and energies, per Np, are from rougher runs with fewer k-points, on the structure to which parallel spins first relaxed. With the two compared states relaxed and with the full k-points, this state lies 93 meV per Np below parallel spins. The list leaves out further states, from +14.6 up.", "Parallel spins gain 119 meV per Np by a distortion that changes the crystal's symmetry, to which an opposed order led, and the comparison allows for that. Much of that gain may come from another filling of the f orbitals, and not from the atoms' moves.", "In its magnetic order, a distortion strains the crystal by up to 0.4% and shifts atoms by up to 0.06 Å, which is averaged out in the structure that is given."]}}